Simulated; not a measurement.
{"formula": "Mg2Pt3Ga2", "space_group": "R-3m", "property": "electric field gradients and quadrupole couplings", "method": {"name": "r²SCAN", "program": "dft", "known_error": "These runs use's own PAW data, which differ from the ground state's."}, "notes": ["The gradients are for atoms at rest. Vzz is the tensor's principal value of largest size. A coupling is the size of eQVzz/h, for the isotope's tabulated quadrupole moment Q (Stone, IAEA, INDC(NDS)-0833, 2021). A site's number counts its element's sites in the structure's order.", "Spin–orbit coupling is left out, which can move the gradients at and beside Pt. In our tests it moved some heavy elements' by next to nothing, and Bi's in Bi₂Se₃ by over half."], "caution": "Some of these results are doubtful; see the notes after them.", "structure": {"cell": {"a": 4.323, "c": 21.264}, "sites": [["Mg", "6c", 0, 0, 0.1301], ["Pt", "3a", 0, 0, 0], ["Pt", "6c", 0, 0, 0.2597], ["Ga", "6c", 0, 0, 0.387]], "relaxed_in": "r²SCAN", "starting_structure": "a calculated one from the Alexandria database"}, "values": {"sites": {"Mg": {"Vzz_1e21_V_per_m2": -1.44, "asymmetry": 0.0, "isotope": "25Mg", "quadrupole_coupling_size_MHz": 6.92, "highest_NQR_line_MHz": 2.08}, "Pt1": {"Vzz_1e21_V_per_m2": 4.34, "asymmetry": 0.0, "Vzz_axis": "along c (towards a neighbouring Mg)"}, "Pt2": {"Vzz_1e21_V_per_m2": -3.61, "asymmetry": 0.0, "Vzz_axis": "along c (along its bonds to Ga and Mg)"}, "Ga": {"Vzz_1e21_V_per_m2": 7.85, "asymmetry": 0.0, "isotope": "69Ga", "quadrupole_coupling_size_MHz": 32.5, "highest_NQR_line_MHz": 16.2}}}, "ground_state": {"method": "r²SCAN", "program": "dft", "energy_above_hull_meV_per_atom": 7, "magnetic_order": "none"}, "notes_on_the_results": {"notes": ["By Löwdin's projections in the DFT code, Pt1's d orbitals hold 9.12 electrons, and dxy + dx²−y² − (dxz + dyz)/2 − dz² is −0.07, with z along the axis of Vzz; Pt2's d orbitals hold 9.17 electrons, and dxy + dx²−y² − (dxz + dyz)/2 − dz² is −0.09, with z along the axis of Vzz. These counts move charge from anions to cations, so they compare only between sites with like neighbours, and to about 0.03 electron. A positive imbalance makes Vzz more positive, but uneven p orbitals, which aren't counted, often outweigh it.", "The gradient at Pt1 and Pt2 is what is left of large parts that cancel.", "At Mg and Ga, a coarser mesh of k-points may change the gradient by up to a quarter, or by 0.04 × 10²¹ V/m² where it is small.", "We haven't compared a gradient at Pt1 and Pt2 with measurement, so the known error doesn't cover it."]}, "run_times": {"this_property": ["r²SCAN single point with electric field gradients (7 atoms, 4,000 k-points): 47 s on 4 vCPUs (Intel Xeon).", "r²SCAN single point with electric field gradients on a coarser k-mesh as a check (7 atoms, 1,728 k-points): 21 s on 4 vCPUs (Intel Xeon).", "r²SCAN single point (7 atoms, 864 k-points): 14 s on 4 vCPUs (AMD EPYC).", "Together these used 5.5 vCPU-minutes."]}}